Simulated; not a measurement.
{"formula": "Zr5Zn4In", "space_group": "P4/mmm", "property": "relaxed structure and formation energy", "method": {"name": "r²SCAN", "program": "dft", "known_error": "On alloys and other crystals with few anions or none in our tests, it missed measured formation enthalpies by 0.05 eV per atom and volumes by 1.5% on average. Its competing phases and elements may have used any of our builds. Put on one zero, their energies agreed within 0.13 meV per atom in nine of ten, but about one magnetic run in fifty ended in another state."}, "notes": ["A learned potential took the relaxation's first steps, and DFT finished it. No distortion of lower symmetry was looked for, except any that an order of spins or orbitals brings, so the crystal may be unstable against one.", "The hull is built from a list of measured and predicted phases of these elements, in the same method. Most of those were relaxed by a learned potential and then loosely by DFT, which in a few left the potential's cell as it was.", "In our tests the cohesive energies of 22 transition metals missed by 0.4 eV per atom on average, and a compound carries its elements' errors in proportion.", "The states at the Fermi level are averaged over about 0.1 eV.", "A label such as Zr1 counts that element's sites, in the structure's order.", "The formation energy is relative to ω-Zr (lower in r²SCAN than its usual form), hcp Zn and tetragonal In.", "Our list of phases has no other structure of this formula, so none was compared."], "values": {"formation_energy_eV_per_atom": -0.321, "energy_above_hull_meV_per_atom": 28, "cohesive_energy_eV_per_atom": 3.99, "band_gap_eV": 0.0, "states_at_fermi_level_per_eV_per_atom": 0.41, "unenhanced_sommerfeld_coefficient_mJ_per_K2_per_mol_of_atoms": 0.96, "density_g_per_cm3": 7.24, "volume_Å3_per_atom": 19.09, "magnetic_order": "none", "dimensions_of_bonding": 3, "is_polar": false, "nearest_neighbours_Å": {"Zr–Zn": 2.87, "Zr–In": 3.1}, "neighbours": {"Zr1": "8 Zn at 2.87 Å and 6 Zr (4 at 3.28 and 2 at 3.38 Å)", "Zr2": "8 Zn at 2.87 Å and 6 Zr (4 at 3.28, 1 at 3.38 and 1 at 3.45 Å)", "Zr3": "4 Zn at 2.91 Å, 4 In at 3.10 Å and 5 Zr (4 at 3.28 and 1 at 3.45 Å)", "Zn1": "8 Zr at 2.87 Å and 6 Zn (4 at 3.28, 1 at 3.38 and 1 at 3.39 Å)", "Zn2": "8 Zr (4 at 2.87 and 4 at 2.91 Å) and 4 Zn at 3.28 Å", "In": "8 Zr at 3.10 Å and 4 In at 3.28 Å [cuboctahedron]"}, "shortest_distances_of_other_pairs_Å": {"Zn–In": 3.81}, "lowest_mixture_of_other_formulas": [{"formula": "ZrZn", "space_group": "Pm-3m", "share_of_atoms": 0.6, "formation_energy_eV_per_atom": -0.322, "structure_is_from": "the Materials Project"}, {"formula": "Zr5ZnIn3", "space_group": "P6_3/mcm", "share_of_atoms": 0.3, "formation_energy_eV_per_atom": -0.392, "structure_is_by_analogy": true}, {"formula": "ZrZn2", "space_group": "Fd-3m", "share_of_atoms": 0.1, "formation_energy_eV_per_atom": -0.374, "structure_is_from": "the Materials Project"}], "energy_above_that_mixture_meV_per_atom": 28}, "structure": {"cell": {"a": 3.277, "c": 17.773}, "sites": [["Zr", "1a", 0, 0, 0], ["Zr", "2g", 0, 0, 0.1904], ["Zr", "2g", 0, 0, 0.3843], ["Zn", "2h", 0.5, 0.5, 0.095], ["Zn", "2h", 0.5, 0.5, 0.2854], ["In", "1d", 0.5, 0.5, 0.5]], "relaxed_in": "r²SCAN", "before_relaxation": {"source": "a calculated one from the Alexandria database", "space_group": "P4/mmm", "cell": {"a": 3.295, "c": 17.884}, "sites": [["Zr", "1a", 0, 0, 0], ["Zr", "2g", 0, 0, 0.1904], ["Zr", "2g", 0, 0, 0.3841], ["Zn", "2h", 0.5, 0.5, 0.095], ["Zn", "2h", 0.5, 0.5, 0.2859], ["In", "1d", 0.5, 0.5, 0.5]]}}, "notes_on_the_results": {"notes": ["No lower state came from starting with parallel or opposed spins."]}, "run_times": {"relaxation_and_ground_state": ["The learned potential PET-MAD, first guess at the structure, which DFT may not use (10 atoms): 10 s on 4 vCPUs (AMD EPYC).", "r²SCAN single point, 11 runs: from 9 s (10 atoms, 162 k-points, light settings) to 21 s (20 atoms, 81 k-points, spin-polarised, light settings) on 4 vCPUs (AMD EPYC), summing to 2.8 min.", "r²SCAN single point (20 atoms, 98 k-points, spin-polarised, light settings): 10 s on 16 vCPUs (AMD EPYC).", "r²SCAN relaxation (10 atoms, 196 k-points, 6 steps): 27 s on 4 vCPUs (AMD EPYC).", "r²SCAN single point with band energies (10 atoms, 288 k-points, bands at 141 k-points): 11 s on 16 vCPUs (AMD EPYC).", "Together these used 19 vCPU-minutes."]}}